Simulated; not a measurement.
{"formula": "Ba3SrMg2Si4O14", "space_group": "Cm", "property": "band gap", "method": {"name": "HSE06, without phonons or spin–orbit coupling, but for the values that name the coupling", "program": "dft"}, "notes": ["HSE06's band edges were sought on its k-mesh, at points where the ground state's bands lie at or near their edges, and where its own levels pointed to a narrower gap. So a place that symmetry doesn't fix is usually taken from those bands, and is only rough.", "Coordinates of k are in the reciprocal axes of the conventional cell."], "structure": {"cell": {"a": 11.496, "b": 11.617, "c": 5.345, "beta": 90.53}, "sites": [["Ba", "2a", 0, 0, 0], ["Ba", "4b", 0.1613, 0.3345, 0.9776], ["Sr", "2a", 0.3289, 0, 0.9949], ["Mg", "4b", 0.413, 0.2492, 0.4835], ["Si", "2a", 0.5185, 0, 0.4359], ["Si", "2a", 0.7974, 0, 0.4444], ["Si", "4b", 0.1694, 0.1354, 0.5338], ["O", "2a", 0.1695, 0, 0.6394], ["O", "2a", 0.5114, 0, 0.7358], ["O", "2a", 0.6583, 0, 0.3515], ["O", "2a", 0.8015, 0, 0.7447], ["O", "4b", 0.0522, 0.191, 0.6547], ["O", "4b", 0.173, 0.1354, 0.2332], ["O", "4b", 0.2819, 0.191, 0.6767], ["O", "4b", 0.3521, 0.3863, 0.3103], ["O", "4b", 0.4649, 0.1132, 0.2949]], "relaxed_in": "r²SCAN", "starting_structure": "a calculated one from the Materials Project"}, "values": {"band_gap_eV": 6.28, "gap_type": "indirect", "valence_top_at": "near k = (0.33, 0, −0.5)", "conduction_bottom_at": "Γ", "least_direct_gap_eV": 6.41, "least_direct_gap_at": "Γ", "band_gap_with_spin_orbit_eV": 6.27}, "ground_state": {"method": "r²SCAN", "program": "dft", "energy_above_hull_meV_per_atom": 1, "band_gap_eV": 5.22, "magnetic_order": "none"}, "notes_on_the_results": {"notes": ["The gap with spin–orbit coupling is HSE06's, less the 0.01 eV that the coupling takes from the gap in r²SCAN on this structure."], "on_the_method": {"known_error": "In our tests on 19 crystals other than halides to which it gave over 6 eV, HSE06 missed the measured gap, mostly an edge of absorption, by 0.65 eV on average, and was usually too narrow."}}, "run_times": {"this_property": ["HSE06 single point with band energies (24 atoms, 16 k-points, bands at 1 k-point): 34 s on 16 vCPUs (AMD EPYC).", "r²SCAN+SOC single point with band energies (24 atoms, 24 k-points, with a search for the band edges over many further k-points): 97 s on 16 vCPUs (AMD EPYC).", "Together these used 35 vCPU-minutes.", "Of these, the runs added for a study of the band edges with spin–orbit coupling (methods run: r²SCAN+SOC) used 26 vCPU-minutes.", "A calculation may also rest on runs that weren't added for it."]}}